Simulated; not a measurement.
{"property": "binding energies and charge levels of a defect pair", "host": "α-quartz SiO₂", "formula": "SiO2", "space_group": "P3_221", "defect": "C on a site of Si next to Hf on a site of Si", "symbol": "C_Si–Hf_Si", "method": "The defects' values and the gaps are calculated by DFT, and not measured. The main ones are the hybrid HSE06's, with PBE0's and r²SCAN's beside them where those were obtained. The program is the DFT code, a plane-wave PAW code, at 420 eV, with one mean-value k-point in each supercell. In every functional the cell is held at r²SCAN's lattice, and the host's sites and the distances between them are r²SCAN's. At each charge r²SCAN relaxed many starts in the small cell (sites, bonds made or broken, spins and random moves), and the best of those in the main cell. HSE06 then relaxed the best few at the charges that might be stable, with further starts where a carrier might settle on one atom. PBE0, whose gap is wider, relaxed HSE06's lowest states again. Charged cells have Kumagai and Oba's correction (Phys. Rev. B 89, 195205), by our own code, with the static permittivity. Band edges are the perfect crystal's in the same functional, a hybrid's from a coarse mesh plus r²SCAN's change to a fine one, and they aren't shifted to the measured gap. As a check of the size, r²SCAN's lowest structures were relaxed again in the large cell. There is no spin–orbit coupling, dispersion term or vibrational energy. Each run's spin is collinear and fixed. Open shells with no net spin were tried only on dangling bonds in a covalent crystal, or where some moments had turned over by themselves. Holes on separate anions were mostly tried only with parallel spins, so their net spin is undecided.", "known_error": "Against 60 measured levels of pairs, most of them in Si and none a deep one in an oxide, this method's HSE06 missed by 0.09 eV on average and by at most 0.42, so close levels or spins may be in the wrong order, and 14 of the 60 came out metastable or at or beyond a band's edge. Against 18 measured binding energies HSE06 missed by 0.21 eV on average and by at most 0.74, nearly always binding too strongly. Other functionals' values weren't checked against measurements. Levels in wide-gap oxides and nitrides are probably less sure, since they move with the share of exact exchange. The large cell moved about 95% of r²SCAN's levels and bindings by 0.09 eV or less, though it tends to move a layered host's further. Searching 61 defects again, with three times the random moves, found a lower state in HSE06 for 5 of them, by 0.2 to 0.5 eV, and at 7 of 183 stable charges.", "definitions": "The two parts are nearest neighbours of their kinds of site, except where an atom has left its site and joins them, and an interstitial lies beside its partner or on an atom beside it. A binding energy is the separate parts' energy less the pair's, so it's positive where they attract. At a fixed charge the parts share it in the cheapest way that their counted states allow, which may leave a hole (h⁺) or an electron (e⁻) to the crystal. At a given Fermi level each has its own stable charge, and electrons come and go at that level. A neutral defect is the lowest of its neutral state and its charged ones with their carriers given to the crystal, at the band's edge or self-trapped. Each charge has the lowest sites, shape and spin that were found for it, so a level may join states on unlike sites. Levels are thermodynamic. Stable charges, structures and unlabelled values are HSE06's. A level at or just beyond an edge is of a localised state, and may lie inside the real gap, above all where HSE06's is too narrow. Another functional's values are for the same charges, from its own valence band, and may lie outside its own gap. They're left out where no such state was obtained in it, or its lowest isn't counted. A state isn't counted if a carrier has over 30% of its weight spread on the far half of the atoms, so shallow, hydrogen-like levels are missing, and such a donor or acceptor shows as charged across the gap. Nor is one in which the host breaks down at an extreme charge, by joining its anions with more holes than the parts bring or by further atoms leaving their sites, though most that have a milder charge's shape do count, as do most pairs with v_O at +2. Such states weren't searched in full. A state's energy is its cell's less the perfect cell's, with its electrons exchanged at the valence band's top and no reservoir for its atoms. Its nearest atoms are in Å from its middle. An atom's moment is the spin in its share of the cell, which can be a neighbour's dangling bond's. A small v is a vacancy.", "notes_with_values_in_HSE06_unless_they_name_another_method": ["Some of these results are doubtful; see the notes after them."], "band_gap_eV": {"HSE06": 7.78, "PBE0": 8.55, "r2SCAN": 6.6}, "binding_energies": {"at_fixed_charge": [{"reaction": "C_Si(+1) + Hf_Si(0) → C_Si–Hf_Si(+1)", "binding_eV": {"HSE06": 0.95, "PBE0": 0.95, "r2SCAN": 0.96, "r2SCAN_in_the_large_cell": 0.86}}, {"reaction": "C_Si(0) + Hf_Si(0) → C_Si–Hf_Si(0)", "binding_eV": {"HSE06": 0.71, "PBE0": 0.71, "r2SCAN": 0.72, "r2SCAN_in_the_large_cell": 0.64}}, {"reaction": "C_Si(-2) + Hf_Si(0) → C_Si–Hf_Si(-2)", "binding_eV": {"HSE06": 2.41, "PBE0": 2.42, "r2SCAN": 2.31, "r2SCAN_in_the_large_cell": 2.26}}], "by_fermi_level_in_HSE06": [{"fermi_level": "the valence band's top", "reaction": "C_Si(+1) + Hf_Si(0) → C_Si–Hf_Si(+1)", "binding_eV": {"HSE06": 0.95}}, {"fermi_level": "mid-gap", "reaction": "C_Si(0) + Hf_Si(0) → C_Si–Hf_Si(0)", "binding_eV": {"HSE06": 0.71}}, {"fermi_level": "the conduction band's bottom", "reaction": "C_Si(-2) + Hf_Si(0) → C_Si–Hf_Si(-2)", "binding_eV": {"HSE06": 2.41}}], "between_neutral_defects_in_HSE06": {"binding_eV": {"HSE06": 0.71}, "with_their_carriers_in_the_crystal": []}}, "stable_charges_in_HSE06": [1, 0, -2], "charge_transition_levels": [{"transition": "(+1/0)", "above_valence_band_eV": {"HSE06": 1.04, "PBE0": 1.44, "r2SCAN": 0.3, "r2SCAN_in_the_large_cell": 0.26}, "below_conduction_band_in_HSE06_eV": 6.74}, {"transition": "(0/-2)", "above_valence_band_eV": {"HSE06": 6.77, "PBE0": 7.16, "r2SCAN": 5.82, "r2SCAN_in_the_large_cell": 5.84}, "below_conduction_band_in_HSE06_eV": 1.01}], "levels_of_metastable_charges_between": [{"transition": "(0/-1)", "above_valence_band_eV": {"HSE06": 6.93, "r2SCAN": 5.86}, "below_conduction_band_in_HSE06_eV": 0.86}, {"transition": "(-1/-2)", "above_valence_band_eV": {"HSE06": 6.61, "r2SCAN": 5.78}, "below_conduction_band_in_HSE06_eV": 1.17}], "parts_alone": {"C_Si": {"stable_charges_in_HSE06": [1, 0, -2], "charge_transition_levels": [{"transition": "(+1/0)", "above_valence_band_eV": {"HSE06": 0.8, "PBE0": 1.2, "r2SCAN": 0.06, "r2SCAN_in_the_large_cell": 0.04}, "below_conduction_band_in_HSE06_eV": 6.98}, {"transition": "(0/-2)", "above_valence_band_eV": {"HSE06": 7.62, "PBE0": 8.01, "r2SCAN": 6.61, "r2SCAN_in_the_large_cell": 6.65}, "below_conduction_band_in_HSE06_eV": 0.16}], "levels_of_metastable_charges_between": [{"transition": "(-1/-2)", "above_valence_band_eV": {"HSE06": 7.36, "PBE0": 7.76, "r2SCAN": 6.46, "r2SCAN_in_the_large_cell": 6.46}, "below_conduction_band_in_HSE06_eV": 0.42}]}, "Hf_Si": {"stable_charges_in_HSE06": [0], "charge_transition_levels": [], "levels_at_or_just_beyond_an_edge_in_HSE06": [{"transition": "(0/-1)", "above_valence_band_eV": {"HSE06": 7.77, "PBE0": 8.18, "r2SCAN": 6.81, "r2SCAN_in_the_large_cell": 6.85}, "below_conduction_band_in_HSE06_eV": 0.01, "below_conduction_band_in_PBE0_eV": 0.37}]}}, "states": [{"method": "HSE06", "charge": 2, "stable_for_fermi_levels_eV": null, "net_spin_μB": 2, "structure": "One C lies 0.98 Å from a 4-fold site of Si, with 3 O at 1.26 to 1.29 Å. One Hf lies 0.46 Å from a 4-fold site of Si, with 5 O at 1.88 to 2.70 Å. Those two atoms are 3.06 Å apart. Its largest moments, in μB, are 0.89 on O, 0.59 on O and 0.32 on O.", "energy_eV": {"HSE06": -14694.683}, "of_which_Kumagai_Oba_correction_eV": 1.61}, {"method": "HSE06", "charge": 1, "stable_for_fermi_levels_eV": [0.0, 1.04], "net_spin_μB": 1, "structure": "One C lies 0.94 Å from a 4-fold site of Si, with 3 O at 1.25 to 1.29 Å. One Hf lies 0.34 Å from a 4-fold site of Si, with 4 O at 1.90 to 2.05 Å. Those two atoms are 3.13 Å apart. Its largest moments, in μB, are 0.90 on O.", "energy_eV": {"HSE06": -14695.507}, "of_which_Kumagai_Oba_correction_eV": 0.49, "nearest_atoms": ["C -0.84 1.11 0.70", "Hf 0.84 -1.11 -0.70", "O -0.55 0.31 -0.21", "O -0.99 2.36 0.46", "O -1.02 0.68 1.91", "O 1.99 -1.97 0.54", "O -0.08 -2.52 -1.58", "O 2.01 -0.54 -2.09", "O 1.67 0.84 1.34"], "next_state_found": {"method": "HSE06", "higher_by_eV": {"HSE06": 0.3}, "net_spin_μB": 1, "structure": "One C lies 0.69 Å from a 4-fold site of Si, with 3 O at 1.26 to 1.28 Å. One Hf lies on a 4-fold site of Si, with 4 O at 1.89 to 2.02 Å. Those two atoms are 3.15 Å apart. Its largest moments, in μB, are 0.91 on O."}}, {"method": "HSE06", "charge": 0, "stable_for_fermi_levels_eV": [1.04, 6.77], "net_spin_μB": 0, "structure": "One C lies on a 4-fold site of Si, with 4 O at 1.35 to 1.40 Å. One Hf lies 0.30 Å from a 4-fold site of Si, with 4 O at 1.91 to 1.96 Å. Those two atoms are 3.07 Å apart.", "energy_eV": {"HSE06": -14694.465}, "of_which_Kumagai_Oba_correction_eV": 0, "nearest_atoms": ["C -0.46 1.15 0.90", "Hf 0.46 -1.15 -0.90", "O -0.64 0.22 -0.06", "O -1.16 0.79 2.04", "O -0.87 2.39 0.43", "O 0.89 1.23 1.25", "O 1.67 -1.93 0.36", "O -0.57 -2.54 -1.74", "O 1.62 -0.54 -2.31"], "next_state_found": {"method": "HSE06", "higher_by_eV": {"HSE06": 0.05}, "net_spin_μB": 0, "structure": "One C lies on a 4-fold site of Si, with 4 O at 1.35 to 1.40 Å. One Hf lies on a 4-fold site of Si, with 4 O at 1.91 to 1.94 Å. Those two atoms are 3.13 Å apart."}}, {"method": "HSE06", "charge": -1, "stable_for_fermi_levels_eV": null, "net_spin_μB": 1, "structure": "One O lies between the sites, with 1 C at 1.31 Å, 1 Hf at 2.06 Å, 4 O at 2.27 to 2.63 Å and 2 Si at 2.88 to 2.92 Å. One C lies 0.71 Å from a 4-fold site of Si, with 3 O at 1.31 to 1.37 Å and 1 Hf at 2.51 Å. One Hf lies about midway between a 4-fold site of Si and a 2-fold site of O, both empty, with 5 O at 1.96 to 2.19 Å and 1 C at 2.51 Å. Its largest moments, in μB, are 0.54 on C and 0.14 on O.", "energy_eV": {"HSE06": -14687.537}, "of_which_Kumagai_Oba_correction_eV": 0.192}, {"method": "HSE06", "charge": -2, "stable_for_fermi_levels_eV": [6.77, 7.78], "net_spin_μB": 0, "structure": "One O lies between the sites, with 1 C at 1.38 Å, 1 Si at 2.03 Å, 1 Hf at 2.17 Å and 5 O at 2.30 to 2.54 Å. One C lies 0.91 Å from a 4-fold site of Si, with 3 O at 1.38 to 1.43 Å and 1 Hf at 2.18 Å. One Hf lies about midway between a 2-fold site of O and a 4-fold site of Si, both empty, with 5 O at 1.99 to 2.27 Å and 1 C at 2.18 Å.", "energy_eV": {"HSE06": -14680.928}, "of_which_Kumagai_Oba_correction_eV": 1.028, "nearest_atoms": ["O -0.67 -0.25 0.65", "C 0.38 0.63 0.64", "Hf 0.29 -0.38 -1.29", "O -0.05 1.96 0.80", "O 1.39 0.40 1.63", "O 1.73 -1.29 -2.34", "O -1.12 -0.14 -2.69", "Si -2.24 -0.81 1.82", "O -0.37 -2.33 -1.00", "O 1.56 1.46 -1.66"], "next_state_found": {"method": "HSE06", "higher_by_eV": {"HSE06": 0.04}, "net_spin_μB": 0, "structure": "One O lies between the sites, with 1 C at 1.35 Å, 1 Hf at 2.09 Å, 6 O at 2.30 to 2.74 Å and 1 Si at 2.47 Å. One C lies 0.73 Å from a 4-fold site of Si, with 3 O at 1.35 to 1.44 Å and 1 Hf at 2.16 Å. One Hf lies 0.87 Å from a 2-fold site of O, with 5 O at 2.00 to 2.27 Å and 1 C at 2.16 Å. A 4-fold site of Si is empty, 2.55 Å from the O, 3.02 Å from the C and 1.02 Å from the Hf."}}, {"method": "HSE06", "charge": -3, "stable_for_fermi_levels_eV": null, "net_spin_μB": 1, "structure": "One O lies between the sites, with 1 C at 1.33 Å, 1 Hf at 1.96 Å, 6 O at 2.24 to 2.84 Å and 2 Si at 2.69 to 2.87 Å. One O lies between the sites, with 1 C at 1.40 Å and 1 Si at 1.61 Å. One Hf lies about midway between a 4-fold site of Si and a 2-fold site of O, both empty, with 5 O at 1.95 to 2.11 Å. One C lies between the sites, with 2 O at 1.33 to 1.40 Å and 1 Si at 1.93 Å. A 4-fold site of Si is empty, 1.95 Å from the O, 2.01 Å from the O and 2.29 Å from the Hf. A 2-fold site of O is empty, 2.73 Å from the O, 1.03 Å from the O and 3.32 Å from the Hf. The two empty sites are 1.62 Å apart. Its largest moments, in μB, are 0.65 on C and 0.11 on O.", "energy_eV": {"HSE06": -14672.17}, "of_which_Kumagai_Oba_correction_eV": 2.517}], "search": {"charges_tried": [-4, -3, -2, -1, 0, 1, 2, 3, 4], "r2SCAN_relaxations_in_the_small_cell": 504, "r2SCAN_relaxations_in_the_main_cell": 68, "HSE06_relaxations": 33}, "host_crystal": {"lattice": "relaxed in r²SCAN", "primitive_cell_Å": ["4.9208 0.0000 0.0000", "-2.4604 4.2615 0.0000", "0.0000 0.0000 5.4165"], "atoms_Å": ["Si 2.3079 0.0000 3.6110", "Si -1.1539 1.9987 1.8055", "Si 1.3064 2.2628 0.0000", "O -1.0889 3.1153 2.9720", "O 0.3069 1.7608 1.1665", "O 0.7820 3.6469 4.7775", "O 3.2424 0.6146 2.4444", "O 1.3715 1.1462 4.2499", "O 2.7673 2.5007 0.6389"], "static_permittivity_in_r2SCAN_xx_yy_zz": [4.4, 4.4, 4.6], "supercells": {"small": {"atoms": 72, "nearest_image_Å": 10.1}, "main": {"atoms": 144, "nearest_image_Å": 13, "matrix": [[-2, 1, 0], [-2, -3, 0], [2, 1, 2]], "k_point": [0.23, -0.23, -0.25]}, "large": {"atoms": 288, "nearest_image_Å": 16.9}}}, "notes_on_the_results": {"notes_with_values_in_HSE06_unless_they_name_another_method": ["C_Si–Hf_Si(-2) is metastable: in r²SCAN the same atoms are 1.57 eV lower as another defect, which isn't counted and wasn't itself searched. There: One O lies between the sites, with 1 C at 1.25 Å, 7 O at 2.24 to 2.79 Å and 3 Si at 2.47 to 2.76 Å. One O lies between the sites, with 1 Si at 1.58 Å and 1 Hf at 2.05 Å. One O lies between the sites, with 1 C at 1.27 Å, 1 Hf at 2.13 Å, 5 O at 2.24 to 2.89 Å and 1 Si at 2.88 Å. One C lies 0.47 Å from a 2-fold site of O, with 2 O at 1.25 to 1.27 Å and 1 Si at 1.87 Å. One Hf lies 0.68 Å from a 2-fold site of O, with 6 O at 2.01 to 2.13 Å. A 4-fold site of Si is empty, 4.73 Å from the O, 1.60 Å from the O and 3.15 Å from the O. A 2-fold site of O is empty, 6.01 Å from the O, 1.06 Å from the O and 4.07 Å from the O. A 4-fold site of Si is empty, 2.45 Å from the O, 3.25 Å from the O and 1.53 Å from the O.", "C_Si–Hf_Si(-2) has rearranged so that the Hf lies 0.85 Å from a site of O, so its binding and levels aren't those of a plain pair on nearest sites.", "C_Si–Hf_Si(-2) has more of the host's atoms off their sites than at 0, so its further carriers may be held by the rearranged host as much as by the defect.", "In r²SCAN, at some Fermi levels, the atoms of C_Si–Hf_Si are lower as another defect of charge -2, which isn't counted. There: One O lies between the sites, with 1 C at 1.25 Å, 7 O at 2.24 to 2.79 Å and 3 Si at 2.47 to 2.76 Å. One O lies between the sites, with 1 Si at 1.58 Å and 1 Hf at 2.05 Å. One O lies between the sites, with 1 C at 1.27 Å, 1 Hf at 2.13 Å, 5 O at 2.24 to 2.89 Å and 1 Si at 2.88 Å. One C lies 0.47 Å from a 2-fold site of O, with 2 O at 1.25 to 1.27 Å and 1 Si at 1.87 Å. One Hf lies 0.68 Å from a 2-fold site of O, with 6 O at 2.01 to 2.13 Å. A 4-fold site of Si is empty, 4.73 Å from the O, 1.60 Å from the O and 3.15 Å from the O. A 2-fold site of O is empty, 6.01 Å from the O, 1.06 Å from the O and 4.07 Å from the O. A 4-fold site of Si is empty, 2.45 Å from the O, 3.25 Å from the O and 1.53 Å from the O.", "C_Si–Hf_Si(-2) has a state in which atoms of the host have left their sites, which isn't counted, whether the host or a guest holds the further electrons. It would lie under the more positive charges for a Fermi level above 6.64 eV. The state that is given lies 0.26 eV above it.", "C_Si–Hf_Si(+2) has a state in which atoms of the host have joined or left their sites, which isn't counted, whether the host or a guest holds the further holes. It would lie under the less positive charges for a Fermi level below 0.32 eV.", "C_Si(-2) has more electrons than such parts usually hold, near the conduction band, so some may be the host's own.", "C_Si(-2) has a state in which atoms of the host have left their sites, which isn't counted, whether the host or a guest holds the further electrons. It would lie under the more positive charges for a Fermi level above 7.39 eV. The state that is given lies 0.45 eV above it.", "C_Si(+2) has a state in which atoms of the host have joined or left their sites, which isn't counted, whether the host or a guest holds the further holes. It would lie under the less positive charges for a Fermi level below 0.59 eV.", "Hf_Si(-2) has a state in which atoms of the host have left their sites to take the further electrons, which isn't counted. It would lie under the more positive charges for a Fermi level above 7.18 eV."]}, "run_times": ["search of many r²SCAN relaxations, four at a time, in the small cell, 11 runs (72 atoms): 556 to 1,885 s each on 16 vCPUs (AMD EPYC).", "r²SCAN relaxation, in the main cell, 69 runs: 29 to 311 s each on 8 vCPUs (AMD EPYC, Intel Xeon).", "HSE06 band edges, in the primitive cell (9 atoms): 14 s on 32 vCPUs (AMD EPYC).", "r²SCAN band edges, in the primitive cell, 2 runs (9 atoms): 5 to 16 s each on 32 vCPUs (AMD EPYC).", "HSE06 relaxation, in the main cell, 34 runs: 5 to 26 s each on one H100.", "r²SCAN relaxation, in the large cell: 27 s on 32 vCPUs (AMD EPYC).", "r²SCAN relaxation, in the large cell, 3 runs: 6 to 11 s each on one H100.", "PBE0 relaxation, in the main cell, 4 runs: 5 to 11 s each on one H100.", "PBE0 band edges, in the primitive cell (9 atoms): 12 s on 32 vCPUs (AMD EPYC)."]}